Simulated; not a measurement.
{"formula": "WCr2B4", "space_group": "Immm", "property": "altermagnetism and spin splitting", "method": {"name": "r²SCAN", "program": "dft", "known_error": "Its classing of a given order agreed with a second analysis for all 137 antiferromagnets in our tests, so it is as sure as the calculated order and structure."}, "notes": ["In the calculated order, spins are opposed in half of the Cr–Cr pairs at 2.74 Å and in all at 2.97 Å. The real crystal's pattern can be another.", "The values leave out spin–orbit coupling.", "The remaining notes are on the crystal's structure and ground state.", "r²SCAN puts the magnetic metals Cr, Fe and Co too low in energy beside many of their compounds, so one that has been made can seem unstable, most of all where that element is among its competing phases.", "r²SCAN can give a metal moments that are too large, or that the real one lacks, and can choose the wrong order."], "values": {"is_altermagnet": false, "largest_spin_moment_within_a_sphere_μB": 1.69}, "structure": {"cell": {"a": 2.975, "b": 3.15, "c": 13.035}, "sites": [["W", "2a", 0, 0, 0], ["Cr", "4j", 0.5, 0, 0.1856], ["B", "4i", 0, 0, 0.4292], ["B", "4j", 0.5, 0, 0.3555]], "relaxed_in": "r²SCAN", "starting_structure": "a calculated one from the Alexandria database"}, "ground_state": {"method": "r²SCAN", "program": "dft", "energy_above_hull_meV_per_atom": 41, "magnetic_order": "antiferromagnetic"}, "notes_on_the_results": {"notes": ["It isn't an altermagnet, since a translation takes one spin's atoms to the other's, which makes the two spins' bands the same at every k-point. None of the orders that were searched is one."]}}